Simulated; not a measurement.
{"molecule": "Mg(tBu)2", "what": "The cross section and rate for the ionisation of bis(tert-butyl)magnesium by electrons, with its polarisability, in the gas", "formula": "C8H18Mg", "ligands": {"tBu": "tert-butyl"}, "about": "Each species is calculated as one molecule in vacuum, in its lowest form found. Molecules are chosen to fill series, and some have never been made.", "series": ["The ions of M(tBu)2, in the gas", "The ions of Mg(tBu)X, in the gas", "The ions of MgX2, in the gas", "The ions of MgCp₂₋ₙ(tBu)ₙ, in the gas", "The ions of MgH₂₋ₙ(tBu)ₙ, in the gas", "The ions of Mg(tBu)₂₋ₙClₙ, in the gas"], "method": {"structure": "The lowest form found of the neutral, a singlet, from starts that the learned potential OrbMol-v2 proposed. It was relaxed in ωB97X-D3(BJ), in PySCF.", "cross_section": "The binary-encounter-Bethe (BEB) model of Kim and Rudd (Phys. Rev. A 50, 3954), a formula with no fitted constant, on the binding and kinetic energies of Hartree–Fock orbitals from PySCF 2.15.1. Those are in def2-TZVP. The level with the largest share (98%) of the orbital that ωB97X-D3(BJ)'s ion lacks is moved to ωB97M-V's vertical ionisation energy, as is any that lies above that, and the others keep Hartree–Fock's energies, which are often too deep. The rates depend strongly on those levels, so they're rougher than the peak. It's the total over all the ions that a collision gives, but leaves out excitation followed by autoionisation. Orbitals of like energies are listed together. Atoms beyond Ne have that basis uncontracted, and SBKJC core potentials, after Huo and Kim (Chem. Phys. Lett. 319, 576). Ionisation from those cores is left out.", "on_G₀W₀'s_levels": "The same sum, on ωB97X-D3(BJ)'s orbitals in that basis, with their binding energies from PySCF's G₀W₀ (density-fitted, by analytic continuation), and with no level moved. Each estimates a band of the photoelectron spectrum, without spin–orbit coupling, though beyond about 20 eV a real band often breaks up into satellites. Levels that DFT puts deeper than 40 eV only keep DFT's energies, and are marked so. A level's make-up is Löwdin's, in the free atoms' orbitals.", "dipole_and_polarisability": "ωB97M-V without its VV10 term, in PySCF, with all electrons in x2c-TZVPPall and diffuse functions. The polarisability is the electronic part alone, from the dipole in small static fields."}, "checks_against_measurements": ["On 13 measured peak cross sections of main-group molecules (etchants, CO2 and halides of Si, Ga, Ge and Sn), BEB on Hartree–Fock's levels is off by a mean of 1.54 Å² (20.6%), and it misses the limits that were set beforehand (20% in values, 50% in their differences, and 85% of those with the right sign). Its mean signed error is -9.8%, and its largest is 3.71 Å². Its differences between related molecules are 38% off, and 10 of the 11 that are clearly not zero have the right sign. On those 13, BEB on G₀W₀'s levels is off by 22.7%, and misses the limits too. On 7 more (alcohols, oxides of nitrogen and C2H2), which are too few to judge, the two are off by 12.5% and 20.6%, or 16.1% and 19.5% with a rough value for SiMe4.", "The rates, and the cross sections away from the peak, aren't checked.", "On 240 measured photoelectron bands up to 20 eV, of 50 small closed-shell molecules with no metal (matched in order), G₀W₀ is off by a mean of 0.24 eV (1.6%) and at most 1.0 eV, which passes the limit of 3% that was set beforehand. On 58 measured first bands of closed shells, many with heavy atoms, G₀W₀ is off by a mean of 0.15 eV (1.3%) and at most 0.5 eV, which passes the limit of 3% that was set beforehand. Radicals' aren't checked.", "On 16 measured polarisabilities (of hydrides, halides, three metallocenes and OsO4), ωB97M-V is off by a mean of 0.31 Å³ (3.6%), which passes the limit of 6% that was set beforehand, as do its trends. It had no case like this one, so this counts as unchecked."], "vertical_ionisation_energy_eV": {"ωB97M-V": 7.3, "PBE0-D3(BJ)": 6.96, "r²SCAN-D4": 6.8, "B2GP-PLYP-D3(BJ)": 7.18}, "Hartree–Fock_orbitals_[binding_eV,kinetic_eV,electrons]": [[8.0, 30.3, 2, "moved to the ionisation energy"], [9.3, 25.1, 2], [12.2, 34.3, 8], [13.6, 28.0, 4], [14.1, 26.5, 8], [15.7, 25.3, 8], [16.3, 22.1, 4], [19.5, 34.3, 4], [24.8, 34.4, 8], [28.6, 34.0, 4], [304.8, 436.0, 16]], "BEB_cross_section_Å²": {"8 eV": 0.2, "10 eV": 0.91, "12 eV": 1.79, "15 eV": 4.15, "20 eV": 9.79, "30 eV": 17.8, "50 eV": 24.2, "70 eV": 25.2, "100 eV": 24.2, "200 eV": 18.8, "500 eV": 10.8, "1000 eV": 6.52}, "its_peak": {"eV": 70, "Å²": 25.2}, "BEB_rate_coefficient_for_Maxwellian_electrons_m³_per_s": {"kT = 2 eV": {"value": 1.1e-15, "with_the_methods'_highest_and_lowest_ionisation_energies": [1.1e-15, 1.5e-15]}, "kT = 3 eV": {"value": 6.9e-15, "with_the_methods'_highest_and_lowest_ionisation_energies": [6.9e-15, 8e-15]}, "kT = 5 eV": {"value": 3.8e-14, "with_the_methods'_highest_and_lowest_ionisation_energies": [3.8e-14, 4.1e-14]}, "kT = 10 eV": {"value": 1.8e-13, "with_the_methods'_highest_and_lowest_ionisation_energies": [1.8e-13, 1.9e-13]}}, "on_G₀W₀'s_levels": {"G₀W₀_levels_[binding_eV,kinetic_eV,electrons,make-up]": [[7.6, 31.3, 2, "71% C 2p, 20% H 1s"], [8.8, 25.2, 2, "56% C 2p, 21% Mg 3s"], [11.4, 34.9, 8, "75% C 2p, 22% H 1s"], [12.9, 28.7, 4, "56% C 2p, 43% H 1s"], [13.3, 27.1, 8, "61% C 2p, 37% H 1s"], [14.7, 25.9, 8, "67% C 2p, 29% H 1s"], [15.1, 22.4, 4, "68% C 2p, 26% H 1s"], [17.5, 35.3, 4, "42% C 2p, 30% C 2s"], [21.9, 35.2, 8, "48% C 2s, 34% H 1s"], [24.6, 34.7, 4, "66% C 2s, 22% H 1s"], [279.0, 435.5, 16, "99% C 1s", "DFT's"]], "BEB_cross_section_Å²": {"8 eV": 0.115, "10 eV": 0.899, "12 eV": 2.02, "15 eV": 5.08, "20 eV": 11.7, "30 eV": 20.6, "50 eV": 27.1, "70 eV": 28.1, "100 eV": 26.7, "200 eV": 20.6, "500 eV": 11.8, "1000 eV": 7.07}, "its_peak": {"eV": 68, "Å²": 28.1}, "BEB_rate_coefficient_for_Maxwellian_electrons_m³_per_s": {"kT = 2 eV": 1.2e-15, "kT = 3 eV": 7.8e-15, "kT = 5 eV": 4.4e-14, "kT = 10 eV": 2.1e-13}, "agreement": "Its first level, at 7.55 eV, is 3% above ωB97M-V's vertical ionisation energy. Its peak is 11% above that on Hartree–Fock's levels, and its rate at kT = 3 eV is 14% above theirs."}, "in_ωB97M-V": {"dipole_moment_D": 0.01, "mean_polarisability_Å³": 20.4}, "atoms_in_ωB97X-D3(BJ)_Å": "Mg 0.000 0.000 0.000; C -1.555 -1.870 1.770; C -1.794 -0.598 0.943; C -2.299 0.513 1.877; C -2.873 -0.888 -0.111; H -1.213 -2.718 1.149; H -0.803 -1.720 2.566; H -2.488 -2.203 2.274; H -1.575 0.752 2.676; H -2.514 1.452 1.336; H -3.242 0.214 2.382; H -3.111 -0.001 -0.726; H -2.580 -1.699 -0.802; H -3.825 -1.206 0.366; C 1.544 1.811 -1.844; C 1.796 0.592 -0.943; C 2.848 0.965 0.113; C 2.343 -0.556 -1.804; H 2.478 2.137 -2.349; H 1.171 2.684 -1.277; H 0.811 1.599 -2.643; H 3.801 1.279 -0.365; H 2.524 1.806 0.752; H 3.094 0.120 0.780; H 2.570 -1.459 -1.208; H 1.640 -0.856 -2.602; H 3.289 -0.264 -2.309", "run_times": ["ωB97X-D3(BJ) relaxations of a neutral species, with its vibrations, and its single points in four functionals and with spin–orbit coupling, and its ions at that structure, its Hartree–Fock orbitals and its dipole in small fields, in PySCF (27 atoms): 1,030 s on 8 vCPUs (Intel Xeon).", "ωB97X-D3(BJ) single points of a neutral and its cation, with the neutral's Hartree–Fock orbitals and G0W0 levels, in PySCF (27 atoms): 199 s on 8 vCPUs (Intel Xeon)."]}